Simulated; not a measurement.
{"formula": "Rb2Cr2NpS6", "space_group": "C2/m", "property": "altermagnetism and spin splitting", "method": {"name": "r²SCAN", "program": "dft", "known_error": "Its classing of a given order agreed with a second analysis for all 137 antiferromagnets in our tests, so it is as sure as the calculated order and structure."}, "notes": ["The values leave out spin–orbit coupling.", "The remaining notes are on the crystal's structure and ground state.", "A partly filled 5f shell has several states in r²SCAN, and a calculation can end in one that is up to 0.1 eV per atom above the lowest, with another gap and another ranking of the magnetic orders.", "The moments on neptunium are the spins alone, without the orbital moment, which opposes the spin and is usually as large or larger. The real moments on neptunium, and their order, may be quite different, or they may vanish.", "r²SCAN puts the filled 5f levels of neptunium too high and the empty ones too low, so the real gap may be much wider than r²SCAN's.", "r²SCAN can choose the wrong magnetic order, or give one to a crystal that really has none."], "structure": {"cell": {"a": 6.343, "b": 11.131, "c": 8.068, "beta": 104.5}, "sites": [["Rb", "4g", 0, 0.1624, 0], ["Cr", "4h", 0, 0.3334, 0.5], ["Np", "2c", 0, 0, 0.5], ["S", "4i", 0.307, 0, 0.3231], ["S", "8j", 0.235, 0.1806, 0.6743]], "relaxed_in": "r²SCAN", "starting_structure": "a calculated one from the Alexandria database"}, "values": {"is_altermagnet": false, "largest_spin_moment_within_a_sphere_μB": 3.05}, "ground_state": {"method": "r²SCAN", "program": "dft", "energy_above_hull_meV_per_atom": 0, "magnetic_order": "antiferromagnetic"}, "notes_on_the_results": {"notes": ["In the calculated order, spins are parallel out to 7.42 Å, and opposed in all of the Cr–Cr pairs at 8.07 Å and in all of the Np–Np pairs at 8.07 Å. The real crystal's pattern can be another.", "It isn't an altermagnet, since a translation takes one spin's atoms to the other's, which makes the two spins' bands the same at every k-point. None of the orders that were searched is one."]}}